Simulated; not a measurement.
{"formula": "V3B2", "space_group": "P4/mbm", "property": "relaxed structure and formation energy", "method": {"name": "r²SCAN", "program": "dft", "known_error": "On alloys and other crystals with few anions or none in our tests, it missed measured formation enthalpies by 0.05 eV per atom and volumes by 1.5% on average."}, "notes": ["A learned potential took the relaxation's first steps, and DFT finished it. No distortion of lower symmetry was looked for, except any that an order of spins or orbitals brings, so the crystal may be unstable against one.", "The hull is built from a list of measured and predicted phases of these elements, in the same method. Most of those were relaxed by a learned potential and then loosely by DFT, which in a few left the potential's cell as it was.", "In our tests the cohesive energies of 22 transition metals missed by 0.4 eV per atom on average, and a compound carries its elements' errors in proportion.", "The states at the Fermi level are averaged over about 0.1 eV.", "A label such as V1 counts that element's sites, in the structure's order.", "The formation energy is relative to bcc V and α-rhombohedral B.", "Our list of phases has no other structure of this formula, so none was compared."], "structure": {"cell": {"a": 5.701, "c": 3.007}, "sites": [["V", "2a", 0, 0, 0], ["V", "4h", 0.1783, 0.6783, 0.5], ["B", "4g", 0.3892, 0.8892, 0]], "relaxed_in": "r²SCAN", "before_relaxation": {"source": "a measured one from the Crystallography Open Database", "space_group": "P4/mbm", "cell": {"a": 5.746, "c": 3.036}, "sites": [["V", "2a", 0, 0, 0], ["V", "4h", 0.17, 0.67, 0.5], ["B", "4g", 0.39, 0.89, 0]]}}, "values": {"formation_energy_eV_per_atom": -0.796, "energy_above_hull_meV_per_atom": 0, "cohesive_energy_eV_per_atom": 6.08, "band_gap_eV": 0.0, "states_at_fermi_level_per_eV_per_atom": 0.31, "unenhanced_sommerfeld_coefficient_mJ_per_K2_per_mol_of_atoms": 0.73, "density_g_per_cm3": 5.93, "volume_Å3_per_atom": 9.77, "magnetic_order": "none", "dimensions_of_bonding": 3, "is_polar": false, "nearest_neighbours_Å": {"B–B": 1.79, "V–B": 2.26}, "neighbours": {"V1": "4 B at 2.31 Å and 10 V (8 at 2.58 and 2 at 3.01 Å)", "V2": "6 B (4 at 2.26 and 2 at 2.27 Å) and 11 V at 2.58 to 3.01 Å", "B": "1 B at 1.79 Å and 8 V (4 at 2.26, 2 at 2.27 and 2 at 2.31 Å)"}, "lowest_mixture_of_other_formulas": [{"formula": "V5B3", "space_group": "I4/mcm", "share_of_atoms": 0.8, "formation_energy_eV_per_atom": -0.689, "structure_is_from": "the Materials Project"}, {"formula": "VB", "space_group": "Cmcm", "share_of_atoms": 0.2, "formation_energy_eV_per_atom": -0.917, "structure_is_from": "the Materials Project"}], "energy_above_that_mixture_meV_per_atom": -61}, "measured": ["Measured at an unlisted temperature: a = 5.746 Å and c = 3.036 Å (Journal of Alloys and Compounds 293, 93, 1999; COD 1510850). The relaxed volume is 2.5% smaller. In the measured cell, the relaxed fractional coordinates put every atom within 0.07 Å of its measured place.", "Measured: band gap 0 eV (metallic, no gap).", "Measured: density 5.83 g/cm³ (X-ray).", "Measured: density 5.75 g/cm³ (tetragonal, theoretical density).", "Measured: formation enthalpy -303.76 kJ/mol (298 K).", "Measured: formation enthalpy -72.6 kcal/mol (298 K).", "Measured: volume 10.02 Å³/atom (diffraction)."], "notes_on_the_results": {"notes": ["The relaxed crystal is itself among the listed phases, one from the Materials Project, and the Materials Project or the COD lists a sample in its space group.", "No lower state came from starting with parallel or opposed spins."]}, "run_times": {"relaxation_and_ground_state": ["r²SCAN single point, 10 runs: from 3 s (10 atoms, 288 k-points, light settings) to 81 s (20 atoms, 144 k-points, spin-polarised, light settings) on 4 vCPUs, summing to 5.9 min.", "r²SCAN relaxation (10 atoms, 400 k-points, 5 steps): 25 s on 4 vCPUs (AMD EPYC).", "r²SCAN single point with band energies (10 atoms, 448 k-points, bands at 213 k-points): 9 s on 16 vCPUs (Intel Xeon).", "Together these used 28 vCPU-minutes."]}}